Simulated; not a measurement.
{"formula": "Mg2In2Se5", "space_group": "P-3m1", "property": "point defect", "of": {"defect": "In vacancy"}, "method": {"name": "HSE06 supercell at one k-point, with the atoms held where r²SCAN+rVV10 left them after a search in PBEsol, and corrected for its size", "program": "VASP 6.6.1, with our DFT code for the band gap and the permittivities, and pydefect 0.10.1 for the correction"}, "notes": ["Charges from +1 to −3 were calculated, in a supercell of 63 atoms whose images lie 10.6 Å apart. There, at one mean-value k-point, away from Γ, VASP relaxed 30 defect structures with PBEsol, and then, with r²SCAN+rVV10, the best at each charge that the defect held. A relaxation stops, often at its first step in the second functional, once it is predicted to gain under 4 meV more in the first or 8 meV in the second, and that gain is counted. One that runs out of steps may have up to 50 meV left. The size correction (after Kumagai and Oba) uses a static permittivity of 9.0 to 13.5 by axis."], "caution": "Some of these results are doubtful; see the notes after them.", "values": {"host_band_gap_eV": 1.45, "stable_charges": [1, -1, -3], "further_charges_may_be_stable": true, "transition_levels": [{"charges": "+1/-1", "above_valence_band_eV": 0.59, "below_conduction_band_eV": 0.85}, {"charges": "-1/-3", "above_valence_band_eV": 1.3, "below_conduction_band_eV": 0.15}]}, "structure": {"cell": {"a": 4.021, "c": 16.431}, "sites": [["Mg", "2d", "1/3", "2/3", 0.0957], ["In", "2d", "1/3", "2/3", 0.6714], ["Se", "1a", 0, 0, 0], ["Se", "2d", "1/3", "2/3", 0.404], ["Se", "2d", "1/3", "2/3", 0.8233]], "relaxed_in": "r²SCAN+rVV10", "starting_structure": "a calculated one, made by putting other elements into a structure from the Materials Project or the Crystallography Open Database and relaxing it with the learned potential PET-OMat"}, "ground_state": {"method": "r²SCAN+rVV10", "program": "our DFT code", "energy_above_hull_meV_per_atom": 11, "magnetic_order": "none"}, "notes_on_the_results": {"notes": ["VASP then ran HSE06 on five of the defect's structures and on the perfect cell, with the atoms held. Those are the states that were stable in r²SCAN or might become so, and the hybrid hasn't tested any other charge. The valence-band top is the perfect cell's highest level, moved by r²SCAN's step from its k-point to the true top, and the gap of 1.4 eV is HSE06's by our DFT code.", "As the Fermi level rises through the gap, the defect's charge goes from +1 to −1, then −3. (+1/−1) lies 0.59 eV above the valence-band top and 0.85 eV below the conduction-band bottom. It takes more than one electron at once (negative U), and there the charge 0 lies 0.42 eV higher. (−1/−3) lies 1.30 eV above the valence-band top and 0.15 eV below the conduction-band bottom. It takes more than one electron at once (negative U), and there the charge −2 lies 0.19 eV higher.", "Counting from the valence-band top, the study from r²SCAN+rVV10's energies, in the same gap, has (+1/−1) at 0.52 eV; (−1/−3) at 1.17 eV.", "At a charge of −3, its 4 nearest Se (at first 2.50 to 2.63 Å away) move by 0.1 to 0.3 Å inwards. At a charge of −1, one Se atom nearby moves 1.6 Å towards the site, and then has 1 Se at 2.40 Å and 2 In at 2.73 Å. At a charge of +1, one Se atom nearby moves 3.3 Å, into the empty site, and then has 3 Se at 2.56 to 2.60 Å.", "At a charge of −1 or above, the vacancy's holes can bond the anions around it in many ways. So further starting structures brought those anions together, or moved one towards the empty site. The most promising new structures, if any, were also relaxed in r²SCAN+rVV10, and count where it finds them clearly lower. A still lower one isn't ruled out. That near the conduction-band bottom, and at so high a charge, (−1/−3) may not lie in the gap at all, given the error of the correction for the cell's size.", "No charge more positive than +1 was calculated, though one was stable low in the gap for most such vacancies that we took further, so a level may be missing. At a charge of +1 it has in effect become Se on In's site beside a vacancy of Se. No barrier to that change was calculated, so a plain vacancy may persist, with other levels. Only the nearest neighbours are listed, so longer bonds may be left out.", "The study in r²SCAN has these doubts, which the hybrid hasn't tested. With the Fermi level at the valence-band top, Mg on In's site and a distant vacancy of Mg together cost 0.6 eV less, so there this vacancy may turn into such a pair. With the Fermi level at the valence-band top, Se on In's site and a distant vacancy of Se together cost 0.5 eV less, so there this vacancy may turn into such a pair.", "The remaining notes are on the crystal's structure and ground state.", "At its size, the gap in r²SCAN+rVV10 is typically 20 to 40% too narrow, by our tests, and can be under half the real one."], "on_the_method": {"known_error": "This sort of defect wasn't checked systematically, but donors' levels deeper than 0.1 eV were 0.3 eV from measured ones on average, and anion vacancies' 0.5 eV."}}, "run_times": {"this_property": ["Our DFT code, r²SCAN single point, 2 runs (9 atoms): 5 s (72 k-points) and 7 s (225 k-points) on 4 vCPUs.", "Our DFT code, r²SCAN single point with band energies, 2 runs (9 atoms, 72 k-points): 6 s (bands at 4 k-points) and 10 s (bands at 59 k-points) on 4 vCPUs.", "Our DFT code, HSE06 single point (9 atoms, 98 k-points): 62 s on 16 vCPUs (Intel Xeon).", "Our DFT code, r²SCAN single point with band energies (9 atoms, 98 k-points, bands at 4 k-points): 7 s on 4 vCPUs (Intel Xeon 6975P-C).", "Our DFT code, r²SCAN DFPT Γ-point phonons, permittivity and Born charges with their ground state (9 atoms, 144 k-points, 288-point k-mesh for the density and further k-points of its own for the field's response): 3.3 min on 4 vCPUs (AMD EPYC 9R45).", "pydefect, finite-size charge corrections, 36 runs: 2 to 4 s each on 4 vCPUs, summing to 85 s.", "Its runs, timed or not, include those on the perfect crystal, and the semilocal search for the defect's structures."]}}